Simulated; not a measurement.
{"formula": "Sr2ThH8", "space_group": "Immm", "property": "lattice thermal conductivity", "of": {"temperature_K": 300}, "method": {"name": "the phonons' Boltzmann equation with three-phonon, four-phonon and isotope scattering, and wave-like tunnelling between branches, on forces from r²SCAN", "program": "The DFT code, phono3py 4.13 and FourPhonon 1.3, with our own scripts for the force constants", "known_error": "In our test of r²SCAN near 300 K on 44 crystals that are bonded in three dimensions, it lay typically 13% above single crystals' measured values and 50% above polycrystals', and one in ten was off by a factor of 2. None of those was a metal or a magnet, or held hydrogen."}, "notes": ["The crystal is taken as perfectly ordered, and any mixing of its elements on one kind of site, as in a solid solution, would usually lower the conductivity, and greatly if their masses differ widely.", "The conductivity is a mean over directions, for the perfect lattice as it is at 0 K, whether or not that survives to this temperature.", "The force constants were fitted to the forces in 126 randomly displaced supercells, with Born charges found by perturbation theory with r²SCAN.", "The strongest bonds set the cubic forces' share, which says little of a loosely held atom.", "The carriers' medians are weighted by the heat that each mode carries, and that of the free path needn't be the product of the other two. These medians follow whichever modes still carry the heat, so more scattering can raise them.", "Branches are counted from the lowest at each wavevector.", "The phonons' mesh has 910 wavevectors, and a listed mode's share of the heat is that of all its equivalent wavevectors together. The modes nearest Γ also stand for the longer waves that the mesh misses, so their shares, and those of the lowest frequencies, depend on the mesh.", "Tunnelling between branches is in the conductivity, and is left out of the shares of the heat and of the medians.", "Hydrogen's zero-point motion is large, and its effect on the force constants is left out. In our test, r²SCAN gave LiH 1.5 times its measured conductivity, and NaH 3 times a pressed pellet's.", "Wavevectors q are in the reciprocal axes of the conventional cell.", "The vibrations are calculated without spin–orbit coupling, which can shift them with such heavy atoms.", "The remaining notes are on the crystal's structure and ground state.", "The gap in r²SCAN is typically 20 to 30% too narrow, by our tests."], "structure": {"cell": {"a": 3.786, "b": 5.958, "c": 11.697}, "sites": [["Sr", "4i", 0, 0, 0.3221], ["Th", "2a", 0, 0, 0], ["H", "4h", 0, 0.2428, 0.5], ["H", "4j", 0.5, 0, 0.1379], ["H", "8l", 0, 0.2555, 0.148]], "relaxed_in": "r²SCAN", "starting_structure": "a guess, made by putting other elements into another crystal's structure, and relaxing or resizing it with learned potentials"}, "values": {"conductivity_W_per_m_K": 9.4, "conductivity_by_axis_W_per_m_K": {"a": 12, "b": 8.7, "c": 7.6}, "isotopically_pure_conductivity_W_per_m_K": 9.5, "conductivity_in_100_nm_grains_W_per_m_K": 6.4, "conductivity_by_axis_within_one_100_nm_grain_W_per_m_K": {"a": 8.9, "b": 5.4, "c": 4.9}, "frequency_below_which_heat_is_carried_in_100_nm_grains_cm-1": {"50%": 89, "90%": 152}, "percent_of_heat_by_the_lowest_three_branches_in_100_nm_grains": 54, "lattice_thermal_diffusivity_mm2_per_s": 5.7, "isochoric_heat_capacity_MJ_per_m3_K": 1.66, "heat_carriers": {"median_free_path_nm": 32, "median_speed_km_per_s": 2.4, "median_lifetime_ps": 15, "percent_of_heat_capacity_that_carries_half_the_heat": 3.7}, "frequency_below_which_heat_is_carried_cm-1": {"50%": 70, "90%": 140}, "percent_of_heat_by_frequency_cm-1": {"0 to 40": 24, "40 to 60": 17, "60 to 80": 15, "80 to 100": 11, "100 to 120": 13, "120 to 140": 10, "140 to 160": 5, "160 to 180": 1, "over 180": 4}, "percent_of_heat_by_branch": {"1": 21, "2": 22, "3": 21, "4": 4, "5": 6, "6": 7, "7 to 33": 18}, "modes_that_carry_the_most_heat": [{"branch": 3, "at": "q = (0, 1/7, 0)", "equivalent_wavevectors": 2, "frequency_cm-1": 33, "speed_km_per_s": 4.0, "lifetime_ps": 90, "percent_of_heat": 2.5}, {"branch": 1, "at": "q = (0, 1/7, 1/5)", "equivalent_wavevectors": 4, "frequency_cm-1": 24, "speed_km_per_s": 2.5, "lifetime_ps": 100, "percent_of_heat": 1.7}, {"branch": 3, "at": "q = (0, 0, 1/5)", "equivalent_wavevectors": 2, "frequency_cm-1": 28, "speed_km_per_s": 4.8, "lifetime_ps": 66, "percent_of_heat": 1.6}, {"branch": 3, "at": "q = (1/13, 1/7, 1/5)", "equivalent_wavevectors": 8, "frequency_cm-1": 56, "speed_km_per_s": 4.3, "lifetime_ps": 19, "percent_of_heat": 1.5}, {"branch": 2, "at": "q = (0, 1/7, 1/5)", "equivalent_wavevectors": 4, "frequency_cm-1": 29, "speed_km_per_s": 3.0, "lifetime_ps": 64, "percent_of_heat": 1.5}, {"branch": 3, "at": "q = (0, 1/7, 1/5)", "equivalent_wavevectors": 4, "frequency_cm-1": 46, "speed_km_per_s": 4.5, "lifetime_ps": 27, "percent_of_heat": 1.5}, {"branch": 2, "at": "q = (0, 1/7, 0)", "equivalent_wavevectors": 2, "frequency_cm-1": 27, "speed_km_per_s": 3.2, "lifetime_ps": 80, "percent_of_heat": 1.4}, {"branch": 2, "at": "q = (1/13, 0, 0)", "equivalent_wavevectors": 2, "frequency_cm-1": 23, "speed_km_per_s": 3.4, "lifetime_ps": 86, "percent_of_heat": 1.4}], "heat_capacity_weighted_anharmonic_linewidth_percent_of_frequency": 3.0, "cubic_forces_at_classical_thermal_displacements_percent_of_harmonic": 17, "four_phonon_percent_of_heat_carrying_phonons_scattering": 6, "tunnelling_percent_of_conductivity": 4}, "ground_state": {"method": "r²SCAN", "program": "dft", "energy_above_hull_meV_per_atom": 0, "magnetic_order": "none"}, "notes_on_the_results": {"notes": ["The conductivity would be 7% higher without four-phonon scattering, and 1% lower in the relaxation-time approximation.", "Our own correction for the longest sound waves, which phono3py's mesh samples poorly, gives 9% of the conductivity.", "The grains' walls are taken to scatter every phonon. The conductivity in grains includes 0.37 W/(m K) of tunnelling, which was calculated again with the walls' scattering added to the modes' widths. The values by axis within one grain include tunnelling.", "Tunnelling isn't calculated again for the mean values without four-phonon scattering and with one isotope of each element, but is held at 0.36 W/(m K).", "By the fitted force constants, the lowest optical mode at Γ is 95 cm⁻¹, moving the atoms mostly along a, with 56% of its kinetic energy on Sr and 44% on Th; and the lowest mode of the waves that double the cell, at the zone-boundary point q = (0, 0, 1), is 41 cm⁻¹, moving the atoms mostly along a, with 78% of its kinetic energy on Th and 21% on Sr. A mode can be low because its atoms are heavy, so these shares needn't show which atom is held most loosely.", "A separate calculation of its harmonic spectrum, by frozen waves, found no imaginary mode at its own wavevectors."]}, "run_times": {"this_property": ["Drawing of randomly displaced supercells: 2 s on 4 vCPUs (AMD EPYC).", "r²SCAN single point, 82 runs: from 5 s to 20 s (both of those: 44 atoms, 18 k-points) on 16 vCPUs, summing to 11 min.", "r²SCAN single point, 48 runs: from 18 s (33 atoms, 12 k-points) to 29 s (44 atoms, 12 k-points) on 4 vCPUs (Intel Xeon), summing to 18 min.", "r²SCAN DFPT permittivity and Born charges with their ground state (11 atoms, 120 k-points, further k-points of its own for the field's response): 6 s on 16 vCPUs (AMD EPYC).", "phono3py and FourPhonon, phonon Boltzmann transport with three-phonon scattering and randomly sampled four-phonon processes, after a fit of force constants to given forces (11 atoms, 910 three-phonon q-points): 4.6 min on 16 vCPUs (AMD EPYC).", "Together these used 5.3 vCPU-hours."]}}